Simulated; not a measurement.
{"formula": "Ti4NbAl3", "space_group": "P4/mmm", "property": "plasma frequency and Fermi velocity", "method": {"name": "r²SCAN", "program": "The DFT code and BoltzTraP2 26.3.1", "known_error": "In our tests on 28 metals, its plasma frequencies missed the measured ones by 13% in the median and were mostly too high, most of all in the magnets Fe and FeSn, at 1.7 and 2.6 times the measured."}, "notes": ["BoltzTraP2 interpolated the bands from 2440 irreducible k-points. The sums over the Fermi surface are at 300 K, without spin–orbit coupling. The plasma frequency is Drude's, unscreened. All electrons are taken to have one mean free path λ, which isn't calculated. Correlations that make electrons heavier are left out."], "values": {"plasma_frequency_eV": 2.07, "rms_fermi_velocity_1e5_m_per_s": 2.51, "resistivity_times_mean_free_path_1e-16_ohm_m2": 29.2, "lowest_plasma_frequency_eV": 1.45, "highest_plasma_frequency_eV": 2.32, "resistivity_times_mean_free_path_along_best_axis_1e-16_ohm_m2": 23.5, "resistivity_times_mean_free_path_along_worst_axis_1e-16_ohm_m2": 56.5}, "structure": {"cell": {"a": 4.327, "c": 7}, "sites": [["Ti", "4i", 0, 0.5, 0.2473], ["Nb", "1a", 0, 0, 0], ["Al", "1b", 0, 0, 0.5], ["Al", "1c", 0.5, 0.5, 0], ["Al", "1d", 0.5, 0.5, 0.5]], "relaxed_in": "r²SCAN", "starting_structure": "a calculated one from the Alexandria database"}, "ground_state": {"method": "r²SCAN", "program": "dft", "energy_above_hull_meV_per_atom": 25, "magnetic_order": "none"}, "notes_on_the_results": {"notes": ["The plasma frequency is 2.32 eV in the ab plane and 1.45 along c, with a root mean square of 2.07. On their own k-mesh, these sums have 0.43 states per eV and atom at the Fermi level.", "The resistivity times λ is 23.5 × 10⁻¹⁶ Ω m² in the ab plane and 56.5 along c, with a harmonic mean of 29.2."]}, "run_times": {"this_property": ["r²SCAN single point with band energies, 2 runs (8 atoms, 384 k-points): 13 s (bands at 160 k-points) and 15 s (bands at 72 k-points) on 4 vCPUs (AMD EPYC).", "r²SCAN single point with band energies, 8 runs (8 atoms, 384 k-points): from 8 s (bands at 360 k-points) to 14 s (bands at 1,220 k-points) on 16 vCPUs (AMD EPYC), summing to 78 s.", "BoltzTraP2, band interpolation and Boltzmann transport, 5 runs (8 atoms, 6 bands): from 3 s (72 irreducible k-points) to 46 s (2,440 irreducible k-points) on 4 vCPUs (AMD EPYC), summing to 64 s.", "Together these used 27 vCPU-minutes."]}}